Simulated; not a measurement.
{"formula": "CsNbS3", "space_group": "P2_1/m", "property": "refractive index and optical absorption", "method": {"name": "r²SCAN+rVV10 by independent particles, moved to HSE06's gap, without excitons, local fields, phonons or spin–orbit coupling", "program": "dft", "known_error": "In our tests on 54 crystals with direct gaps over 1.2 eV, it missed the refractive index measured below the gap by 3% on average, while Abbe numbers were about a quarter too high, and absorption near the edge was often only half the measured."}, "notes": ["The onsets share the error of HSE06's gap. In our tests on 150 semiconductors to which it gave 1 to 4 eV, HSE06 missed the measured gap by 0.3 eV on average, and was up to about 1 eV too narrow in ionic ones.", "Coordinates of k are in the reciprocal axes of the conventional cell."], "caution": "The crystal's structure or ground state is in some doubt; see the notes after the results.", "structure": {"cell": {"a": 6.589, "b": 6.617, "c": 6.65, "beta": 96.84}, "sites": [["Cs", "2e", 0.1318, 0.25, 0.3477], ["Nb", "2e", 0.5817, 0.25, 0.9464], ["S", "2e", 0.8828, 0.25, 0.8329], ["S", "4f", 0.3895, 0.5105, 0.7652]], "relaxed_in": "r²SCAN+rVV10", "starting_structure": "a calculated one from the Open Quantum Materials Database"}, "values": {"refractive_index_at_long_wavelengths": 2.52, "electronic_permittivity": 6.39, "refractive_index_at_589_nm": 3.03, "refractive_index_at_589_nm_by_polarisation": {"perpendicular to the ab plane": 2.5, "along a": 2.7, "along b": 3.89}, "birefringence_at_long_wavelengths": 0.571, "birefringence_at_589_nm": 1.394, "abbe_number": null, "onset_of_direct_absorption_at_1_per_μm_eV": 1.56, "onset_above_band_gap_eV": 0.11, "onset_of_direct_absorption_at_10_per_μm_eV": 2.09, "direct_absorption_at_589_nm_per_μm": 11, "efficiency_of_an_ideal_solar_cell_0.5_μm_thick_by_direct_absorption_percent": 28.2}, "ground_state": {"method": "r²SCAN+rVV10", "program": "dft", "energy_above_hull_meV_per_atom": 8, "magnetic_order": "none"}, "notes_on_the_results": {"notes": ["Every transition is moved up by 0.52 eV, which makes the least direct gap 1.53 eV, as in HSE06. The band gap in HSE06 is 1.46 eV, and without phonons nothing is absorbed between the two.", "The transition across r²SCAN+rVV10's least direct gap, at a point near k = (0.29, 0, 0.46), is weak: its Kane energy 2|p|²/m is 0.21 eV, as a mean over polarisations. The first transition at that point whose mean Kane energy is 1 eV or more lies 0.65 eV higher.", "Some polarisation reaches 1 per μm at 1.53 eV, and at 2.92 eV all of them do, a spread of 1.38 eV. The first polarisation lies along b and the last at 30° from a, 90° apart.", "Up to 9 eV, the mean ε₂, smoothed by 0.1 eV, has peaks of 4.0 at 2.2 eV, 7.2 at 3.8 eV, 6.2 at 5.9 eV and 4.5 at 8.5 eV.", "Light of 589 nm lies above the direct gap, so the index there is the real part of a complex one, which we haven't tested and which can change fast with the wavelength. The mean index doesn't rise from 656 nm to 486, where it is 2.92 and 2.57, so it has no Abbe number.", "The mean indices, the absorption, its onsets and the efficiency are from n and k averaged over the three principal polarisations, whose permittivities are the eigenvalues of the complex tensor. The electronic permittivity is the mean of those eigenvalues in the static limit, and so needn't be the mean index squared. At 589 nm the three polarisations have indices of 2.50, 2.70 and 3.89, and coefficients 4πk/λ of 0.60, 0.35 and 32 per μm. The onsets that are given for single polarisations are for linear ones, which needn't be these. Where the polarisations differ much, a real film or powder can be far from their mean, depending on its grains' size and orientation.", "Sunlight (AM1.5G) offers 30.6 mA/cm² above the band gap of 1.46 eV, of which a film 500 nm thick on a mirror, with no reflection at its front, absorbs 26.6 by direct transitions. With only the radiative loss of a perfect absorber with that gap, a film's efficiency would be 28.2%.", "The remaining notes are on the crystal's structure and ground state.", "The crystal's relaxation moved far from the starting structure.", "The crystal lies 8 meV per atom above another structure of this formula, one from Alexandria in space group Pnma.", "At its size, the gap in r²SCAN+rVV10 is typically 20 to 40% too narrow, by our tests, and can be under half the real one."]}, "run_times": {"this_property": ["HSE06 single point with band energies (10 atoms, 54 k-points, bands at 5 k-points): 42 s on 16 vCPUs (Intel Xeon).", "r²SCAN+rVV10 single point with independent-particle optics (10 atoms, 120 k-points, 60-point k-mesh for the optics, 102 bands, k·p interpolation between the k-points): 73 s on 4 vCPUs (Intel Xeon).", "r²SCAN+rVV10 single point with independent-particle optics (10 atoms, 120 k-points, 1 k-point for the optics, 27 empty bands): 45 s on 4 vCPUs (Intel Xeon).", "Together these used 19 vCPU-minutes."]}}